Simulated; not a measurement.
{"formula": "Bi2CuO4", "space_group": "I4/mmm", "property": "effective masses", "method": {"name": "r²SCAN without spin–orbit coupling or phonons, as the bare bands' conductivity masses, averaged over each edge's carriers at 300 K", "program": "The DFT code and BoltzTraP2 26.3.1", "known_error": "We have no test on magnets, whose masses depend strongly on the functional."}, "notes": ["A carrier's mass is the harmonic mean over directions.", "The distance to the next band is the least at one k-point, among the states within 0.1 eV of the edge.", "The moments are held in their order, which a real crystal may have lost at 300 K. Another order, even of nearly the same energy, can halve or double a heavy mass.", "Values are capped at 50 mₑ. A heavier mass is only rough, and the interpolation's noise can make it far too light.", "The remaining notes are on the crystal's structure and ground state.", "r²SCAN binds monovalent Cu in oxides too weakly against divalent Cu and the metal, by about 0.1 eV for each Cu atom in our test against measurement. So it makes Cu₂O unstable against CuO and Cu, though the real one is stable.", "r²SCAN can choose the wrong magnetic order, or give one to a crystal that really has none."], "caution": "Some of these results are doubtful; see the notes after them.", "values": {"electron_mass_mₑ": 0.8, "electron_masses_by_direction_mₑ": {"in the ab plane": 0.53, "along c": "over 50"}, "electron_density_of_states_mass_mₑ": 2.3, "effective_density_of_conduction_states_at_300_K_per_cm3": 8.6e+19, "distance_to_the_next_conduction_band_of_its_spin_eV": 3.43, "hole_mass_mₑ": 0.64, "hole_masses_by_direction_mₑ": {"in the ab plane": 0.44, "along c": 7.5}, "hole_density_of_states_mass_mₑ": 3.3, "effective_density_of_valence_states_at_300_K_per_cm3": 1.5e+20, "distance_to_the_next_valence_band_of_its_spin_eV": 0.02}, "structure": {"cell": {"a": 3.925, "c": 12.461}, "sites": [["Bi", "4e", 0, 0, 0.3517], ["Cu", "2a", 0, 0, 0], ["O", "4c", 0, 0.5, 0], ["O", "4d", 0, 0.5, 0.25]], "relaxed_in": "r²SCAN", "starting_structure": "a calculated one from the Alexandria database"}, "ground_state": {"method": "r²SCAN", "program": "dft", "energy_above_hull_meV_per_atom": 115, "magnetic_order": "antiferromagnetic"}, "notes_on_the_results": {"notes": ["Electrons: 0.53 mₑ in the ab plane and 630 along c, with a harmonic mean of 0.80. Their density-of-states mass, with all bands and valleys, is 2.28 mₑ. At the edge's own wavevector, the next band of its spin lies 3.69 eV higher. Among the states within 0.1 eV of the edge, that vertical distance falls to about 3.43 eV.", "The gap of these bands, 0.26 eV, is well under HSE06's, 2.02, but HSE06 can overstate the gaps of such compounds, so either may be the nearer.", "The magnetic cell is twice as large as the crystal's primitive cell. That folds the bands, so the next band can be the same one, brought from another wavevector.", "The remaining notes are on the crystal's structure and ground state.", "The crystal lies 115 meV per atom above another structure of this formula, a measured one (COD 1006031) in space group P4/ncc.", "Without a U, the gap in r²SCAN of a compound with moments on an open d shell can be several times too narrow."]}, "run_times": {"this_property": ["r²SCAN single point with band energies, 7 runs (14 atoms, 200 k-points, spin-polarised): from 9 s (bands at 1 k-point) to 31 s (bands at 320 k-points) on 16 vCPUs (AMD EPYC), summing to 2.2 min.", "BoltzTraP2, band interpolation and Boltzmann transport (14 atoms, 10 bands, 839 irreducible k-points): 40 s on 4 vCPUs (AMD EPYC).", "Together these used 38 vCPU-minutes."]}}